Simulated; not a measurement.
{"formula": "Cr2CoRh", "space_group": "Pmmm", "property": "magnetic ordering temperature, exchange couplings and magnons", "method": {"name": "r²SCAN linear response, with a classical Monte Carlo", "program": "The DFT code and UppASD 6.0.2"}, "notes": ["The spins are turned slightly, with all the electrons free to relax, and the energy is mapped on E = −Σ J e·e over pairs of unit vectors, so a positive J favours parallel spins.", "The model leaves out anisotropy, which can hold a collinear order against a small gain.", "The Curie–Weiss temperature is much rougher than an ordering temperature, and can have the wrong sign where couplings compete.", "A coupling's neighbours are the number of such pairs that an atom of its first site has, on average.", "The remaining notes are on the crystal's structure and ground state.", "r²SCAN puts the magnetic metals Cr, Fe and Co too low in energy beside many of their compounds, so one that has been made can seem unstable, most of all where that element is among its competing phases.", "r²SCAN can give a metal moments that are too large, or that the real one lacks, and can choose the wrong order.", "r²SCAN's large moments on Cr made several metals' volumes over 5% too large in our tests."], "caution": "Some of these results are doubtful; see the notes after them.", "values": {"neel_temperature_K": null, "mean_field_temperature_K": null, "curie_weiss_temperature_K": -1490, "model_keeps_the_order": false, "magnon_bandwidth_meV": null, "mean_spins_with_what_they_induce_μB": {"Cr": 2.85, "Co": 1.49}, "chief_couplings": [{"pair": "Cr–Cr", "distance_Å": 2.57, "neighbours": 1, "spins": "opposed", "J_meV": -170.7}, {"pair": "Cr–Cr", "distance_Å": 2.72, "neighbours": 2, "spins": "opposed", "J_meV": -75.3}, {"pair": "Cr–Cr", "distance_Å": 2.8, "neighbours": 1, "spins": "opposed", "J_meV": -17.9}, {"pair": "Cr–Cr", "distance_Å": 3.54, "neighbours": 2, "spins": "parallel", "J_meV": -4.2}, {"pair": "Cr–Cr", "distance_Å": 3.9, "neighbours": 2, "spins": "parallel", "J_meV": -15.6}, {"pair": "Cr–Cr", "distance_Å": 4.47, "neighbours": 4, "spins": "opposed", "J_meV": -16.1}, {"pair": "Cr–Cr", "distance_Å": 5.15, "neighbours": 2, "spins": "parallel", "J_meV": 15.0}, {"pair": "Cr–Cr", "distance_Å": 5.15, "neighbours": 2, "spins": "parallel", "J_meV": 7.2}, {"pair": "Cr–Cr", "distance_Å": 5.27, "neighbours": 2, "spins": "parallel", "J_meV": 20.9}, {"pair": "Cr–Cr", "distance_Å": 5.27, "neighbours": 2, "spins": "parallel", "J_meV": 14.7}, {"pair": "Cr–Co", "distance_Å": 2.58, "neighbours": 2, "spins": "opposed", "J_meV": -1.5}, {"pair": "Cr–Co", "distance_Å": 2.58, "neighbours": 2, "spins": "parallel", "J_meV": -1.0}, {"pair": "Cr–Co", "distance_Å": 4.66, "neighbours": 2, "spins": "opposed", "J_meV": -12.2}, {"pair": "Cr–Co", "distance_Å": 4.66, "neighbours": 2, "spins": "parallel", "J_meV": -7.3}, {"pair": "Co–Co", "distance_Å": 2.72, "neighbours": 2, "spins": "opposed", "J_meV": -21.7}]}, "structure": {"cell": {"a": 2.718, "b": 3.544, "c": 5.371}, "sites": [["Cr", "2q", 0, 0, 0.2393], ["Co", "1f", 0.5, 0.5, 0], ["Rh", "1h", 0.5, 0.5, 0.5]], "relaxed_in": "r²SCAN", "starting_structure": "a calculated one from the Alexandria database"}, "ground_state": {"method": "r²SCAN", "program": "dft", "energy_above_hull_meV_per_atom": 122, "magnetic_order": "antiferromagnetic"}, "notes_on_the_results": {"notes": ["With all its spins parallel, the crystal lies 51 meV per spin above this order in r²SCAN, which is far less than in the model. So its spins don't follow the model, and none of these values can be relied on.", "In this calculation it is a metal.", "All of one atom's couplings add up to: Cr +445, Co +25.4 meV. In such a sum each counts as positive where it favours this order. The model fades them out between 12 and 24 Å, and each sum is of the faded ones, though the chief couplings are given whole. Pairs that the crystal's symmetry relates have different couplings in this order, which no Heisenberg model on a rigid lattice would give. One cause may be that the order strains the cell, so that the pairs' lengths differ from those listed by up to 0.03 Å. The couplings are therefore averaged, and then add up to: Cr +438, Co +10.1 meV. In the model, parallel spins lie 324 meV per spin above this order, with the structure held.", "Cooled in UppASD, the model ends in a spiral or canted state, 11 meV per spin below this order. That gain is 7.0% of the cooled state's energy. In that state the Cr–Co pairs at 4.66 Å that are opposed in this order have a mean cosine of 0.00, and the Cr–Co pairs at 4.66 Å that are parallel in this order have a mean cosine of 0.00. That is for the averaged couplings. With those that were calculated, a small turn lowers this order's energy markedly, so a canted state or another order may lie lower.", "In a classical Monte Carlo (UppASD) the cooled state orders at 1000 K, against 1690 K in mean field. Since that state isn't the collinear order that was calculated, neither of its temperatures is given as a value. Couplings from small turns may not hold so far from the calculated order, so they suggest only that turning some spins would lower it.", "The response is on a k-mesh of 900 points, with a smearing of 0.1 eV.", "A metal's distant couplings converge slowly. In our test on 142 metals of up to 16 atoms, by the force theorem, a k-mesh 1.5 times as fine, with the couplings faded out by 36 Å, changed the mean-field temperature by a median 1%. It changed those stiffnesses and magnon speeds that we would give as values by a median 3%, and one in ten by over 14%, and it reversed the order's stability against small turns in 9 of the metals.", "The remaining notes are on the crystal's structure and ground state.", "In its magnetic order, a distortion strains the crystal by up to 1.3% and shifts atoms by up to 0.03 Å, which is averaged out in the structure that is given."]}, "run_times": {"this_property": ["r²SCAN single point (8 atoms, 144 k-points, spin-polarised, light settings): 10 s on 4 vCPUs (Intel Xeon).", "r²SCAN single point with exchange couplings (8 atoms, 900 k-points, spin-polarised): 23 min on 8 vCPUs (Intel Xeon).", "UppASD, classical Heisenberg Monte Carlo temperature scan with the model's ground state (6 spins and 10,086 couplings per cell, supercells of some thousands of spins): 27 min on 4 vCPUs (AMD EPYC).", "Together these used 4.9 vCPU-hours."]}}